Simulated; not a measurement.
{"formula": "Cs2TlWCl6", "space_group": "Fm-3m", "property": "relaxed structure and formation energy", "method": {"name": "r²SCAN+U+rVV10 (U = 3 eV on W)", "program": "dft", "known_error": "On oxides and halides with a U in our tests, it missed measured formation enthalpies by 0.03 eV per atom and volumes by 2% on average. Its competing phases and elements may have used any of our builds. Put on one zero, their energies agreed within 0.13 meV per atom in nine of ten, but about one magnetic run in fifty ended in another state."}, "notes": ["A learned potential took the relaxation's first steps, and DFT finished it. No distortion of lower symmetry was looked for, except any that an order of spins or orbitals brings, so the crystal may be unstable against one.", "The values with spin–orbit coupling rest on a further run, with no atom moved and the spins started along c. All the others leave it out.", "The hull is built from a list of measured and predicted phases of these elements, in the same method. Most of those were relaxed by a learned potential and then loosely by DFT, which in a few left the potential's cell as it was.", "The energies of the metals with a U, and of O₂, F₂ and Cl₂, each have a shift that is fitted to measured formation enthalpies.", "The formation energy is relative to bcc Cs, hcp Tl, W's fitted energy and Cl₂'s fitted energy.", "Our list of phases has no other structure of this formula, so none was compared.", "Its gap is called direct or indirect in the zone of the magnetic cell, which is twice as large as the crystal's primitive cell and folds its bands.", "The formation energy isn't corrected for spin–orbit coupling.", "The magnetic orders were compared without spin–orbit coupling, which is strong on W, and can change which is lowest.", "r²SCAN+U+rVV10 can choose the wrong magnetic order, or give one to a crystal that really has none."], "caution": "Some of these results are doubtful; see the notes after them.", "values": {"formation_energy_eV_per_atom": -1.634, "energy_above_hull_meV_per_atom": 10, "band_gap_eV": 3.82, "gap_is_direct": false, "least_direct_gap_eV": 3.84, "density_g_per_cm3": 4.47, "volume_Å3_per_atom": 32.18, "magnetic_order": "antiferromagnetic", "kind_of_order_is_decided_in_this_method": true, "net_moment_μB_per_formula_unit": 0.0, "band_gap_with_spin_orbit_eV": 3.22, "dimensions_of_bonding": 3, "is_polar": false, "nearest_neighbours_Å": {"W–Cl": 2.46, "Tl–Cl": 2.98, "Cs–Cl": 3.85}, "neighbours": {"Cs": "12 Cl at 3.85 Å [CsCl₁₂ cuboctahedron]", "Tl": "6 Cl at 2.98 Å [TlCl₆ octahedron]", "W": "6 Cl at 2.46 Å [WCl₆ octahedron]", "Cl": "1 W at 2.46 Å, 1 Tl at 2.98 Å (W–Cl–Tl 180°) and 4 Cs at 3.85 Å"}, "lowest_mixture_of_other_formulas": [{"formula": "Cs3W2Cl9", "space_group": "R3m", "share_of_atoms": 0.7, "formation_energy_eV_per_atom": -1.69, "structure_is_from": "our own calculations"}, {"formula": "TlCl", "space_group": "Pm-3m", "share_of_atoms": 0.2, "formation_energy_eV_per_atom": -1.158, "structure_is_from": "the Materials Project"}, {"formula": "CsCl", "space_group": "Pm-3m", "share_of_atoms": 0.1, "formation_energy_eV_per_atom": -2.285, "structure_is_from": "the Materials Project"}], "energy_above_that_mixture_meV_per_atom": 10}, "structure": {"cell": {"a": 10.878}, "sites": [["Cs", "8c", 0.25, 0.25, 0.25], ["Tl", "4a", 0, 0, 0], ["W", "4b", 0.5, 0.5, 0.5], ["Cl", "24e", 0.2739, 0, 0]], "relaxed_in": "r²SCAN+U+rVV10 (U = 3 eV on W)", "before_relaxation": {"source": "a calculated one from the Alexandria database", "space_group": "Fm-3m", "cell": {"a": 11.072}, "sites": [["Cs", "8c", 0.25, 0.25, 0.25], ["Tl", "4a", 0, 0, 0], ["W", "4b", 0.5, 0.5, 0.5], ["Cl", "24e", 0.2782, 0, 0]]}}, "notes_on_the_results": {"notes": ["Through its 6 Cl, Tl shares corners with 6 W. Through its 6 Cl, W shares corners with 6 Tl. That count leaves out Cs.", "Occupations of the d shells' natural orbitals, out of 1 for each spin, with U = 3 eV on W: W, majority 0.98 × 3, 0.33 × 2 and minority 0.28 × 2, 0.09 × 3.", "The gap in r²SCAN+U+rVV10 may be too narrow, but a U on Mo or W can also open a gap in a crystal that is really a metal."]}, "run_times": {"relaxation_and_ground_state": ["The learned potential PET-MAD, first guess at the structure, which DFT may not use (10 atoms): 11 s on 4 vCPUs (AMD EPYC).", "r²SCAN+U+rVV10 single point, 5 runs (spin-polarised): from 5 s (10 atoms, 3×3×3 k-mesh, light settings) to 11 s (20 atoms, 16 k-points, light settings) on 4 vCPUs (AMD EPYC), summing to 37 s.", "r²SCAN+U+rVV10 relaxation (10 atoms, 3×3×3 k-mesh, spin-polarised, 5 steps): 10 s on 4 vCPUs (AMD EPYC).", "r²SCAN+U+rVV10 relaxation, 3 runs (spin-polarised, 2 steps): from 4 s (10 atoms, 128 k-points) to 9 s (20 atoms, 64 k-points) on 16 vCPUs (AMD EPYC), summing to 18 s.", "r²SCAN+U+rVV10 single point (10 atoms, 3×3×3 k-mesh, light settings): 5 s on 4 vCPUs (AMD EPYC).", "r²SCAN+U+rVV10 single point with band energies, 3 runs (20 atoms, spin-polarised): from 9 s (16 k-points, bands at 8 k-points) to 14 s (64 k-points, bands at 24 k-points) on 16 vCPUs (AMD EPYC), summing to 36 s.", "r²SCAN+U+rVV10+SOC single point with band energies, 2 runs (20 atoms, 16 k-points): 20 s (bands at 8 k-points) and 23 s (with a search for the band edges over many further k-points) on 16 vCPUs (AMD EPYC).", "Together these used 30 vCPU-minutes."]}}